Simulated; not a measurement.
{"property": "segregation of a dopant, solute or vacancy to a planar fault", "host": "Pt", "host_structure": "fcc", "fault": "intrinsic stacking fault on (1 1 1)", "guest": "V on a site of Pt", "series": ["Guests on sites of Pt at the intrinsic stacking fault on (1 1 1) in fcc Pt"], "definition": "A segregation energy is that of the cell with the guest at a site, less that with it at the reference, 12.6 Å from the fault's middle. A negative one means that the fault binds the guest.", "method": "r²SCAN, with plane waves and PAW, in a fixed periodic cell of 132 sites, in which the faults lie 25 Å apart and the guest 9.7 Å from its images. The learned potential PET-MAD, which knows no charge, relaxed 15 starts, with the guest or its neighbours pushed off each site. r²SCAN relaxed every atom, from each ideal site, keeping each start's symmetry. The plane waves faded out smoothly about a cutoff of 570 eV, with Gaussian smearing of 0.2 eV, and energies are taken to zero width. It was relaxed on 4×4×1 k-points, and its energy is on 7×7×2. The DFT code's search for lower electronic states ran on each final structure, on the coarser mesh, and included magnetic ones. PBEsol and RPBE repeated the main sites as single points on r²SCAN's structures, at 360 and 360 eV. The structures were scaled by 0.994 for PBEsol and 1.013 for RPBE, which brings the pure host to that functional's own volume. There is no spin–orbit coupling, and no vibration or temperature. Neighbours are listed out to 3.40 Å, or to 1.22 times the nearest one's distance if that is more.", "known_errors": "No segregation energy has been checked directly. The changes that they imply in an intrinsic fault's energy missed their check against four measured alloys of Cu and Ag, with 5 to 10% of solute: all fell, as measured, but the median error was 75% (8 mJ/m²), and the three of Cu fell too far. Wider or longer cells, or denser k-meshes, moved the energies of ten substitutional solutes in nonmagnetic elemental metals by 0.005 eV (5%) on average, and at most by 0.02. Larger cells weren't tried in compounds. A search with three times the starts and no symmetry changed one of 13 cases drawn at random, none of them an interstitial, by over 0.01 eV. That was Ni in TiN, by 0.06, which can leave its site in several directions. A metal's expansion is an estimate, corrected by the finer mesh's stress and a guessed stiffness, and can differ by 0.05 Å from its relaxed structure's.", "doubts": ["Some of these results are doubtful; see the notes after them."], "segregation_energy_on_the_site_nearest_the_fault's_middle_eV": {"r2SCAN": 0.013, "PBEsol": -0.005, "RPBE": -0.003}, "agreement": "A method is within 0.01 of zero, so the sign is unsure. They span 0.018, or 257% of their mean size.", "lowest_site_near_the_fault": {"height_ang": -5.73, "segregation_energy_eV": {"r2SCAN": -0.037, "PBEsol": -0.03, "RPBE": -0.032}}, "sites": [{"height_ang": -1.17, "segregation_energy_eV": {"r2SCAN": 0.013, "PBEsol": -0.005, "RPBE": -0.003}, "r2SCAN": {"without_the_guest": {"stacking": "hexagonal", "neighbours_ang": "6 Pt at 2.787, 3 Pt at 2.806, 3 Pt at 2.832", "bader_charge_e": -0.01}, "neighbours_ang": "3 Pt at 2.729, 6 Pt at 2.735, 3 Pt at 2.749", "move_off_the_site_ang": 0.02, "bader_charge_e": 1.48, "segregation_on_the_coarser_mesh_eV": 0.042}}, {"height_ang": -3.46, "segregation_energy_eV": {"r2SCAN": -0.012, "PBEsol": -0.019, "RPBE": -0.016}, "r2SCAN": {"without_the_guest": {"stacking": "cubic", "neighbours_ang": "3 Pt at 2.781, 6 Pt at 2.787, 3 Pt at 2.806", "bader_charge_e": 0.01}, "neighbours_ang": "6 Pt at 2.731, 6 Pt at 2.736", "move_off_the_site_ang": 0.04, "bader_charge_e": 1.48, "moment_muB": 0.92, "segregation_on_the_coarser_mesh_eV": -0.023}}, {"height_ang": -5.73, "segregation_energy_eV": {"r2SCAN": -0.037, "PBEsol": -0.03, "RPBE": -0.032}, "r2SCAN": {"without_the_guest": {"stacking": "cubic", "neighbours_ang": "6 Pt at 2.783, 6 Pt at 2.787", "bader_charge_e": 0.0}, "neighbours_ang": "3 Pt at 2.708, 3 Pt at 2.726, 6 Pt at 2.734", "move_off_the_site_ang": 0.01, "bader_charge_e": 1.48, "moment_muB": 0.81, "segregation_on_the_coarser_mesh_eV": -0.066}}, {"height_ang": -10.28, "segregation_energy_eV": {"r2SCAN": 0.007}, "r2SCAN": {"without_the_guest": {"stacking": "cubic", "neighbours_ang": "12 Pt at 2.787", "bader_charge_e": 0.0}, "neighbours_ang": "6 Pt at 2.720, 6 Pt at 2.735", "move_off_the_site_ang": 0.0, "bader_charge_e": 1.48, "moment_muB": 0.84, "segregation_on_the_coarser_mesh_eV": 0.007}}, {"height_ang": -12.56, "role": "the reference", "stands_at_eV": 0.0, "r2SCAN": {"without_the_guest": {"stacking": "cubic", "neighbours_ang": "12 Pt at 2.787", "bader_charge_e": 0.0}, "neighbours_ang": "6 Pt at 2.720, 6 Pt at 2.735", "move_off_the_site_ang": 0.0, "bader_charge_e": 1.48, "moment_muB": 0.84}}], "change_in_the_fault's_energy_for_each_percent_of_those_sites_mJ_per_m2": {"about": "It's an estimate for dilute guests spread at random, with no segregation. One part sums the energies on the 6 atomic planes of Pt nearest the fault, and is uncertain by about 1.0, from the reference alone. The other is from the fault's own stress, as each per cent changes the lattice by −0.053%, taken as alike along all axes.", "r2SCAN": -3.9, "its_parts": {"from_the_sites": -1.7, "from_the_lattice": -2.2}}, "relaxation_volume_at_the_reference_from_the_cell's_pressure_r2SCAN_ang3": -2.5, "clean_fault_r2SCAN": {"energy_mJ_per_m2": 336, "expansion_along_the_normal_ang": 0.08, "volume_for_each_site_ang3": 15.36}, "perfect_crystal_r2SCAN": {"space_group": "Fm-3m (225)", "unstrained_cell_to_which_the_indices_refer": {"a_ang": 3.942, "b_ang": 3.942, "c_ang": 3.942, "alpha": 90.0, "beta": 90.0, "gamma": 90.0}, "bulk_modulus_at_fixed_shape_and_sites_GPa": 271}, "structures_r2SCAN": {"about": "The atoms are those nearest the guest, in Å from it, with z along the fault's normal.", "cell_ang": [[8.361, -4.827, 0.0], [0.0, 9.655, 0.0], [0.0, 0.0, 25.116]], "at_a_height_of_-1.17_ang": ["V 0.000 0.000 0.000", "Pt 1.361 0.786 -2.231", "Pt 0.000 -1.572 -2.231", "Pt -1.361 0.786 -2.231", "Pt 1.358 2.374 -0.014", "Pt 2.735 -0.011 -0.014", "Pt -1.377 -2.363 -0.014", "Pt 1.377 -2.363 -0.014", "Pt -2.735 -0.011 -0.014", "Pt -1.358 2.374 -0.014", "Pt 1.378 0.796 2.241", "Pt 0.000 -1.591 2.241", "Pt -1.378 0.796 2.241", "Pt -2.803 -1.618 2.307", "Pt 2.803 -1.618 2.307", "Pt 0.000 3.237 2.307", "Pt -2.816 -1.626 -2.311", "Pt 2.816 -1.626 -2.311", "Pt 0.000 3.252 -2.311", "Pt 0.000 0.000 4.575", "Pt 4.167 2.406 -0.025", "Pt 0.000 -4.812 -0.025", "Pt -4.167 2.406 -0.025", "Pt -1.395 -0.805 -4.536", "Pt 0.000 1.611 -4.536", "Pt 1.395 -0.805 -4.536", "Pt 2.760 3.210 -2.313", "Pt 4.160 0.785 -2.313", "Pt -1.400 -3.995 -2.313", "Pt 1.400 -3.995 -2.313"], "at_the_reference": ["V 0.000 0.000 0.000", "Pt 1.363 0.787 -2.219", "Pt -1.363 -0.787 2.219", "Pt 1.363 -0.787 2.219", "Pt 0.000 -1.574 -2.219", "Pt 0.000 1.574 2.219", "Pt -1.363 0.787 -2.219", "Pt 1.368 2.369 0.000", "Pt 2.735 0.000 0.000", "Pt -1.368 -2.369 0.000", "Pt 1.368 -2.369 0.000", "Pt -2.735 0.000 0.000", "Pt -1.368 2.369 0.000", "Pt 2.813 1.624 2.276", "Pt -2.813 -1.624 -2.276", "Pt 0.000 -3.248 2.276", "Pt 2.813 -1.624 -2.276", "Pt -2.813 1.624 2.276", "Pt 0.000 3.248 -2.276", "Pt 1.395 0.806 4.520", "Pt -1.395 -0.806 -4.520", "Pt 0.000 -1.611 4.520", "Pt 1.395 -0.806 -4.520", "Pt -1.395 0.806 4.520", "Pt 0.000 1.611 -4.520", "Pt -4.161 -0.786 2.265", "Pt 2.761 3.210 -2.265", "Pt -2.761 -3.210 2.265", "Pt 4.161 0.786 -2.265", "Pt -1.399 -3.996 -2.265"]}, "notes_on_the_results": {"doubts": ["In PBEsol the largest moments at the main sites are 0, 0, 0 and 0 μB, unlike r²SCAN's, so its energies are of another magnetic state.", "In RPBE the largest moments at the main sites are 0, 0, 0 and 0 μB, unlike r²SCAN's, so its energies are of another magnetic state."]}, "run_times": ["r²SCAN relaxation of the perfect crystal, in the DFT code (1 atoms): 16 s on 8 vCPUs (AMD EPYC).", "r²SCAN relaxation of a fault, with single points of it and of the perfect crystal, in the DFT code (11 atoms): 445 s on 16 vCPUs (AMD EPYC).", "a search of a guest's sites and forms on the learned potential PET-MAD (132 atoms): 43 s on 16 vCPUs (AMD EPYC).", "r²SCAN runs of the wide cell without a guest, in the DFT code, 2 runs (132 atoms): 146 to 540 s each on 16 vCPUs (AMD EPYC, AMD EPYC 9755).", "r²SCAN relaxation and single point of a guest at one site, in the DFT code, 4 runs (132 atoms): 108 to 152 s each on one H100.", "r²SCAN relaxation and single point of a guest at one site, in the DFT code (132 atoms): 2,123 s on 16 vCPUs (Intel Xeon).", "PBEsol search for the perfect crystal's volume, in the DFT code (1 atoms): 5 s on 8 vCPUs (AMD EPYC).", "PBEsol single points on r²SCAN's structures, in the DFT code, 4 runs (132 atoms): 570 to 1,155 s each on 16 vCPUs (AMD EPYC 9755, Intel Xeon, Intel Xeon 6975P-C).", "RPBE search for the perfect crystal's volume, in the DFT code (1 atoms): 5 s on 8 vCPUs (AMD EPYC).", "RPBE single points on r²SCAN's structures, in the DFT code, 4 runs (132 atoms): 638 to 1,356 s each on 16 vCPUs (AMD EPYC 9755, Intel Xeon)."]}